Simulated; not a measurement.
{"formula": "CuInS2", "space_group": "P-4m2", "property": "core-level shift in X-ray photoemission", "of": {"line": "In 3d", "reference": "indium, in space group 139"}, "method": {"name": "r²SCAN without spin–orbit coupling, with a core electron taken out of one atom in a supercell of 32 atoms, and the valence electrons relaxed (ΔSCF). Our own script subtracts the reference crystal's result", "program": "VASP 6.6.1, with our DFT code and pydefect 0.10.1 for a charged supercell's images", "known_error": "In our tests on 31 lines of mostly covalent crystals with a gap and no oxygen or halogen, it missed the measured shifts by 0.3 eV on average, usually too high, and by about 0.9 in diamond, AlN and ZnS, while in ionic oxides most shifts were about 1 eV too high."}, "notes": ["The hole leaves the supercell charged. The screening part includes a correction of +0.26 eV for its periodic images, with the electrons' permittivity of 8.8 to 9.6 that our DFT code gives in r²SCAN.", "Counted from the valence band's top, as the known error's measurements of such crystals are too, a shift tells as much of that top as of the atom's charge. Counted from the Fermi level, as most spectra are, the line would lie higher by up to that top's real distance from the conduction band. The top is r²SCAN's, whose error differs between kinds of state, so a small shift between two crystals with unlike tops may be the functional's.", "A positive shift is a higher binding energy than the reference's. The initial-state part is from the level's depth in the ground state, and the screening part is positive where the hole is screened less well than in the reference. Satellites, vibrations and surfaces are left out.", "The level's depth is from the crystal's own cell, and the screening part from two runs of the supercell with the same settings, with the hole and without. There the hole's atom is a species of its own, and the others may have softer PAW files.", "The reference was calculated at its measured structure.", "The remaining notes are on the crystal's structure and ground state.", "r²SCAN puts Cu's and Ag's filled d levels too high, so such a compound's gap is typically 0.6 to 1.1 eV too narrow, and can close."], "values": {"binding_energy_from_the_valence_band_top_eV": 444.8, "binding_energy_shift_eV": 0.9, "initial_state_part_eV": 0.19, "screening_part_eV": 0.71, "counted_from": "the valence band's top", "reference_counted_from": "the Fermi level"}, "structure": {"cell": {"a": 3.932, "c": 5.49}, "sites": [["Cu", "1a", 0, 0, 0], ["In", "1c", 0.5, 0.5, 0.5], ["S", "2g", 0, 0.5, 0.2222]], "relaxed_in": "r²SCAN", "starting_structure": "a calculated one from the Open Quantum Materials Database"}, "ground_state": {"method": "r²SCAN", "program": "our DFT code", "energy_above_hull_meV_per_atom": 0, "magnetic_order": "none"}, "run_times": {"this_property": ["Our DFT code, r²SCAN DFPT permittivity and Born charges with their ground state (4 atoms, 392 k-points, 4,046-point k-mesh for the density and further k-points of its own for the field's response): 40 s on 4 vCPUs (AMD EPYC).", "pydefect, image-charge correction: 2 s on 4 vCPUs (AMD EPYC).", "Its runs, timed or not, include those on its reference."]}}